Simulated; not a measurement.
{"formula": "Rb3AuGe4", "space_group": "Pmmn", "property": "point defect", "of": {"defect": "Ga on Ge's site", "site": ["Ge", "4e", 0.25, 0.6404, 0.1724]}, "method": {"name": "HSE06 supercell at one k-point, with the atoms held where r²SCAN left them after a search in PBEsol, and corrected for its size", "program": "VASP 6.6.1, with our DFT code for the band gap and the permittivities, and pydefect 0.10.1 for the correction"}, "notes": ["Only the nearest neighbours are listed, so longer bonds may be left out.", "The remaining notes are on the crystal's structure and ground state.", "In an intermetallic compound, boride, carbide or silicide of a transition metal, the gap in r²SCAN can be too wide as well as too narrow."], "caution": "Some of these results are doubtful; see the notes after them.", "structure": {"origin_choice": 2, "cell": {"a": 6.943, "b": 12.505, "c": 6.136}, "sites": [["Rb", "2a", 0.25, 0.25, 0.0705], ["Rb", "4e", 0.25, 0.0149, 0.6661], ["Au", "2b", 0.25, 0.75, 0.8096], ["Ge", "4e", 0.25, 0.6404, 0.1724], ["Ge", "4f", 0.5543, 0.25, 0.5576]], "relaxed_in": "r²SCAN", "starting_structure": "a measured one from the Crystallography Open Database"}, "values": {"host_band_gap_eV": 1.32, "stable_charges": null, "transition_levels": null}, "ground_state": {"method": "r²SCAN", "program": "our DFT code", "energy_above_hull_meV_per_atom": 0, "magnetic_order": "none"}, "notes_on_the_results": {"notes": ["Charges from +1 to −1 were calculated, in a supercell of 64 atoms whose images lie 13.9 Å apart. There, at one mean-value k-point, away from Γ, VASP relaxed ten defect structures with PBEsol, and then, with r²SCAN, the best at each charge that the defect held. A relaxation stops, often at its first step in the second functional, once it is predicted to gain under 4 meV more in the first or 8 meV in the second, and that gain is counted. One that runs out of steps may have up to 50 meV left. The size correction (after Kumagai and Oba) uses a static permittivity of 9.1 to 16.0 by axis. Of two sites it is on the one that is lowest at a charge of −1, by 0.08 eV in PBEsol. Its other charges were started only there, and on another site its levels may differ.", "VASP then ran HSE06 on two of the defect's structures and on the perfect cell, with the atoms held. Those are the states that were stable in r²SCAN or might become so, and the hybrid hasn't tested any other charge. The valence-band top is the perfect cell's highest level, moved by r²SCAN's step from its k-point to the true top, and the gap of 1.3 eV is HSE06's by our DFT code. These values leave out spin–orbit coupling, which narrows the ground state's gap by 0.09 eV.", "A charge of +1 isn't counted, since its last carriers are probably the band's own, which only so small a cell holds near the defect.", "As the Fermi level rises through the gap, the defect's charge seems to go from +1 to −1. (+1/−1) isn't settled: at a charge of 0, the search for a trapped hole found only one that is spread over many atoms, whose depth this method can't give. The charge of +1 may not be stable at all, since the state at a charge of 0 may lie lower.", "Counting from the valence-band top, the study from r²SCAN's energies, in the same gap, has (+1/−1) unsettled at 0.19 eV. Not all of that study's levels are settled.", "At a charge of −1, it has 1 Au at 2.61 Å and 3 Ge at 2.61 to 2.85 Å, where Ge had 3 Ge at 2.54 to 2.74 Å and 1 Au at 2.61 Å. At a charge of +1, it has 1 Au at 2.58 Å and 3 Ge at 2.61 to 2.99 Å, where Ge had 3 Ge at 2.54 to 2.74 Å and 1 Au at 2.61 Å, and lies 0.3 Å off the site.", "At a charge of +1 a carrier has a wide orbital, which in so small a cell gains up to 0.06 eV too much by exchange with itself, so it may be bound that much less.", "These further numbers aren't settled. By HSE06's own states, at +1 and −1, (+1/−1) lies 0.32 eV above the valence-band top. The energy of so spread a hole depends on the cell. At its one k-point, the perfect crystal's highest filled level lies 0.04 eV below the valence-band top, and the hole gains up to 0.06 eV by exchange with itself."], "on_the_method": {"known_error": "Only two deep acceptors' levels were checked, which were 0.06 and 0.13 eV deeper than measured."}}, "run_times": {"this_property": ["Our DFT code, r²SCAN single point (16 atoms, 18 k-points): 15 s on 4 vCPUs (AMD EPYC).", "Our DFT code, HSE06 single point with band energies (16 atoms, 32 k-points, bands at 5 k-points): 3.3 min on 32 vCPUs (AMD EPYC).", "Our DFT code, r²SCAN single point with band energies (16 atoms, 75 k-points, bands at 4 k-points): 29 s on 4 vCPUs (AMD EPYC).", "Our DFT code, r²SCAN DFPT Γ-point phonons, permittivity and Born charges with their ground state (16 atoms, 48 k-points, 168-point k-mesh for the density and further k-points of its own for the field's response): 4.0 min on 16 vCPUs (AMD EPYC).", "pydefect, finite-size charge corrections, 11 runs: 2 to 3 s each on 4 vCPUs, summing to 25 s.", "Its runs, timed or not, include those on the perfect crystal, and the semilocal search for the defect's structures."]}}